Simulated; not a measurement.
{"formula": "LaBO3", "space_group": "Ama2", "property": "electric field gradients and quadrupole couplings", "method": {"name": "r²SCAN", "program": "dft", "known_error": "In our tests on 74 crystals, 83 quadrupole couplings of various elements lay typically 10% from the measured ones, and within 25% four times in five, though small ones can be far off."}, "notes": ["The gradients are for atoms at rest. Vzz is the tensor's principal value of largest size. A coupling is the size of eQVzz/h, for the isotope's tabulated quadrupole moment Q (Stone, IAEA, INDC(NDS)-0833, 2021). A site's number counts its element's sites in the structure's order.", "The remaining notes are on the crystal's structure and ground state.", "The gap in r²SCAN is typically 20 to 30% too narrow, by our tests."], "caution": "Some of these results are doubtful; see the notes after them.", "values": {"sites": {"La": {"Vzz_1e21_V_per_m2": -21.0, "asymmetry": 0.53, "isotope": "139La", "quadrupole_coupling_size_MHz": 104, "highest_NQR_line_MHz": 21.7}, "B": {"Vzz_1e21_V_per_m2": 2.67, "asymmetry": 0.01, "Vzz_axis": "at 89° to its shortest bond (to O)", "isotope": "11B", "quadrupole_coupling_size_MHz": 2.62, "highest_NQR_line_MHz": 1.31}, "O1": {"Vzz_1e21_V_per_m2": -4.95, "asymmetry": 0.65, "isotope": "17O", "quadrupole_coupling_size_MHz": 3.06, "highest_NQR_line_MHz": 0.858}, "O2": {"Vzz_1e21_V_per_m2": -5.64, "asymmetry": 0.89, "isotope": "17O", "quadrupole_coupling_size_MHz": 3.49, "highest_NQR_line_MHz": 0.94}}}, "structure": {"cell": {"a": 8.984, "b": 6.925, "c": 4.432}, "sites": [["La", "4a", 0, 0, 0], ["B", "4b", 0.25, 0.1368, 0.4198], ["O", "4b", 0.25, 0.0669, 0.1298], ["O", "8c", 0.1115, 0.1699, 0.5474]], "relaxed_in": "r²SCAN", "starting_structure": "a calculated one from the Alexandria database"}, "ground_state": {"method": "r²SCAN", "program": "dft", "energy_above_hull_meV_per_atom": 82, "magnetic_order": "none"}, "notes_on_the_results": {"notes": ["Among the atoms of B, Vzz lies along 2 different directions.", "By Löwdin's projections, B's p orbital along the axis of Vzz holds 0.54 electrons, and the two across it 0.64 each on average. These counts move charge from anions to cations, so they compare only between sites with like neighbours, and to about 0.03 electron. In our tests an imbalance of under 0.2 electron followed the gradient poorly.", "Where the asymmetry is near 1, Vzz's sign and axis say little.", "The remaining notes are on the crystal's structure and ground state.", "The crystal lies 82 meV per atom above another structure of this formula, a measured one (COD 2208746) in space group Pnma."]}, "run_times": {"this_property": ["r²SCAN single point with electric field gradients (10 atoms, 288 k-points): 17 s on 4 vCPUs (Intel Xeon).", "r²SCAN single point (10 atoms, 288 k-points): 24 s on 4 vCPUs (Intel Xeon).", "Together these used 2.7 vCPU-minutes."]}}